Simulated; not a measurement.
{"material": "amorphous Ta₀.₉Zr₀.₁O₂.₄₅ on GaN", "family": "amorphous insulators on GaN and silicon carbide", "design": {"channel": "GaN", "host": "Ta", "guest": "Zr", "share": 0.1, "nitrogen": 0}, "what": "one cell of amorphous Ta₀.₉Zr₀.₁O₂.₄₅", "formula": "Ta26Zr3O71", "method": "Quenched from the melt with the learned potential PET-MAD, which also gave the vibrations, and relaxed with its cell in r²SCAN (our DFT code). The gap with vibrations is from one snapshot, so its difference from the gap at rest is noisy. A gap is at Γ. It passes over one filled level for every 20 anions, and up to as many empty ones that are spread over fewer than ten atoms. The optical permittivity is from r²SCAN in VASP.", "check_against_measurements": {"summary": "Barriers for holes were compared with 18 photoemission values from three groups, mostly of simple oxides on GaN. A change of insulator within one group's values was 0.63 eV off, against 1.03 eV for predicting no change, but among the metal oxides alone it was hardly better than predicting no change. Barriers for electrons failed the same check (1.6 eV off, no better than no change), and oxynitrides, the interface's own dipole and the other properties are unchecked.", "properties": {"barrier for holes": {"bar": "missed, with an error in a change of 0.63 eV, where 0.5 was allowed and predicting no change gives 1.03", "least_change_taken_as_resolved": "0.65 eV"}}, "failed": {"barrier for electrons": "an error in a change of 1.63 eV, against a bar of 0.50 and 1.60 for predicting no change"}}, "known_limit": "Against 12 measured cases on GaN and SiC, ten of this method's conduction edges were within about 0.8 eV, as often high as low. MgO's was about 3 eV too low, and that of an oxide of Al and Ti 1.5 eV too high. So a change in the barrier for electrons between insulators was no better than predicting none.", "caveats": ["By our own rule, a cell is partly crystallised if its cations' strongest Bragg peak is over half a perfect crystal's. Glassy ones have 0.15 to 0.4 of it, and some lie between.", "The hybrid's gaps of these glasses can miss those of real films by about 2 eV either way. Silica's is 9.9 eV against a measured 8.9 (Afanas'ev and Stesmans, 2000), and MgO's barriers on GaN are 2.3 eV for holes and 0.1 for electrons, against a measured 1.2 and 2.8 (Supardan and colleagues, 2019)."], "quench_ps": 13.8, "partly_crystallised": false, "density_g_cm3": 6.537, "optical_permittivity_zz": 3.896, "gap_ev": {"r2scan": 4.037, "hse06": 5.13, "dielectric_dependent_pbe0": 5.962, "dielectric_dependent_pbe0_with_vibrations": 5.671}, "cations": {"Ta": {"anions_around": 5.385, "median_bond_angstrom": 1.932}, "Zr": {"anions_around": 5.667, "median_bond_angstrom": 2.06}}, "largest_force_left_ev_angstrom": 0.037, "structure_from_learned_potential": {"lattice_angstrom": [[11.581, 0.0, 0.0], [0.0, 11.581, 0.0], [0.0, 0.0, 11.581]], "sites_fractional": [["O", 0.689, 0.7331, 0.1362], ["Zr", 0.7144, 0.5439, 0.4457], ["O", 0.7746, 0.8945, 0.0053], ["O", 0.0945, 0.7389, 0.9701], ["Ta", 0.0107, 0.0972, 0.2491], ["O", 0.1055, 0.9767, 0.8285], ["O", 0.8044, 0.9759, 0.5158], ["Ta", 0.1495, 0.7382, 0.5502], ["O", 0.7617, 0.3363, 0.0611], ["O", 0.6724, 0.2622, 0.8587], ["Ta", 0.7927, 0.1718, 0.818], ["O", 0.2855, 0.5186, 0.2725], ["O", 0.6987, 0.7286, 0.8256], ["O", 0.94, 0.5623, 0.7437], ["O", 0.3493, 0.4285, 0.6628], ["Ta", 0.4985, 0.4953, 0.6857], ["Ta", 0.6633, 0.2526, 0.5494], ["Ta", 0.6039, 0.6144, 0.2046], ["O", 0.4618, 0.1087, 0.9221], ["Ta", 0.0657, 0.8192, 0.8371], ["O", 0.0659, 0.4725, 0.909], ["O", 0.7557, 0.5105, 0.2529], ["O", 0.1027, 0.6511, 0.1869], ["Ta", 0.3972, 0.4053, 0.3115], ["O", 0.9906, 0.9337, 0.3433], ["O", 0.0334, 0.071, 0.6297], ["O", 0.2091, 0.9444, 0.3246], ["O", 0.3043, 0.1423, 0.0715], ["O", 0.1456, 0.3636, 0.7066], ["O", 0.93, 0.2701, 0.8163], ["O", 0.446, 0.6584, 0.1683], ["O", 0.9443, 0.2232, 0.1669], ["Ta", 0.6433, 0.4082, 0.9546], ["O", 0.3042, 0.1743, 0.4723], ["O", 0.7579, 0.259, 0.2604], ["O", 0.7399, 0.0117, 0.7976], ["O", 0.1518, 0.7512, 0.7226], ["O", 0.9245, 0.7894, 0.1948], ["O", 0.1475, 0.3658, 0.4843], ["O", 0.8451, 0.0291, 0.1867], ["Ta", 0.1865, 0.0367, 0.6899], ["Ta", 0.281, 0.6444, 0.1634], ["Ta", 0.419, 0.9608, 0.8936], ["O", 0.6334, 0.6683, 0.3559], ["O", 0.6257, 0.5399, 0.5917], ["O", 0.9717, 0.4651, 0.1216], ["O", 0.0209, 0.8489, 0.5594], ["O", 0.5022, 0.3232, 0.0107], ["Ta", 0.0023, 0.4661, 0.4881], ["Ta", 0.4606, 0.1907, 0.0824], ["O", 0.9558, 0.3984, 0.3453], ["O", 0.3076, 0.7535, 0.5406], ["O", 0.6109, 0.1223, 0.4695], ["O", 0.5317, 0.8954, 0.7705], ["O", 0.6099, 0.124, 0.1167], ["O", 0.5356, 0.4769, 0.3013], ["O", 0.98, 0.1333, 0.4047], ["Ta", 0.3222, 0.026, 0.4155], ["Ta", 0.0085, 0.4033, 0.7677], ["O", 0.5482, 0.8936, 0.9787], ["O", 0.3868, 0.0364, 0.2553], ["O", 0.6897, 0.904, 0.2947], ["Ta", 0.0533, 0.576, 0.0351], ["O", 0.7184, 0.3682, 0.4556], ["O", 0.2224, 0.9695, 0.5468], ["O", 0.6159, 0.5197, 0.0664], ["O", 0.3238, 0.9462, 0.7529], ["Ta", 0.8353, 0.6328, 0.843], ["O", 0.7761, 0.1977, 0.6503], ["O", 0.4183, 0.2728, 0.2236], ["O", 0.4496, 0.9502, 0.4823], ["O", 0.235, 0.5702, 0.0329], ["O", 0.1637, 0.14, 0.2347], ["O", 0.5522, 0.3256, 0.6342], ["Zr", 0.4542, 0.8129, 0.6279], ["O", 0.3831, 0.3735, 0.4629], ["O", 0.7585, 0.4907, 0.8663], ["Ta", 0.7697, 0.1665, 0.1236], ["O", 0.8792, 0.5766, 0.4742], ["Ta", 0.2641, 0.3142, 0.5799], ["O", 0.1072, 0.5824, 0.5478], ["O", 0.4542, 0.653, 0.6934], ["O", 0.902, 0.6356, 0.9871], ["O", 0.5376, 0.4691, 0.8367], ["O", 0.6064, 0.8165, 0.5554], ["Ta", 0.8568, 0.3885, 0.2163], ["Ta", 0.9613, 0.9914, 0.5018], ["Zr", 0.6406, 0.9479, 0.4523], ["Ta", 0.0855, 0.8183, 0.2498], ["O", 0.9128, 0.7908, 0.8066], ["Ta", 0.6742, 0.8823, 0.8729], ["O", 0.2543, 0.1793, 0.6892], ["O", 0.8283, 0.1303, 0.9739], ["O", 0.9405, 0.3866, 0.6085], ["O", 0.1191, 0.7437, 0.3868], ["O", 0.3082, 0.9333, 0.0079], ["Ta", 0.786, 0.8631, 0.1669], ["O", 0.0841, 0.9631, 0.1441], ["Ta", 0.2538, 0.0079, 0.1561], ["O", 0.2467, 0.8073, 0.1762]]}, "structure_after_r2scan": {"lattice_angstrom": [[11.421, 0.12, -0.001], [0.12, 11.458, -0.187], [-0.001, -0.187, 11.873]], "sites_fractional": [["O", 0.6861, 0.7383, 0.1373], ["Zr", 0.6963, 0.5393, 0.4424], ["O", 0.7644, 0.9019, 0.011], ["O", 0.11, 0.7279, 0.9567], ["Ta", 0.0098, 0.0992, 0.2519], ["O", 0.1066, 0.9781, 0.8227], ["O", 0.8003, 0.9802, 0.5159], ["Ta", 0.1515, 0.7401, 0.5408], ["O", 0.7674, 0.3413, 0.0576], ["O", 0.674, 0.2611, 0.8628], ["Ta", 0.7975, 0.1685, 0.8191], ["O", 0.2909, 0.5178, 0.2778], ["O", 0.6992, 0.7249, 0.8303], ["O", 0.9448, 0.5642, 0.7459], ["O", 0.3436, 0.4372, 0.6547], ["Ta", 0.4911, 0.5013, 0.6902], ["Ta", 0.659, 0.2483, 0.5574], ["Ta", 0.6105, 0.62, 0.2079], ["O", 0.4509, 0.1109, 0.9171], ["Ta", 0.0719, 0.8177, 0.8355], ["O", 0.0698, 0.467, 0.9054], ["O", 0.759, 0.5162, 0.252], ["O", 0.1033, 0.6549, 0.1806], ["Ta", 0.4071, 0.4056, 0.3174], ["O", 0.9811, 0.935, 0.3403], ["O", 0.0332, 0.0733, 0.6252], ["O", 0.1975, 0.947, 0.3267], ["O", 0.3095, 0.1432, 0.0833], ["O", 0.1486, 0.3564, 0.7053], ["O", 0.935, 0.2662, 0.8123], ["O", 0.4484, 0.6594, 0.177], ["O", 0.949, 0.2261, 0.1673], ["Ta", 0.6436, 0.4127, 0.9527], ["O", 0.2968, 0.1641, 0.4726], ["O", 0.7564, 0.2692, 0.2502], ["O", 0.7453, 0.0084, 0.802], ["O", 0.1435, 0.7527, 0.7095], ["O", 0.9231, 0.7921, 0.1897], ["O", 0.1448, 0.36, 0.4895], ["O", 0.8459, 0.036, 0.1832], ["Ta", 0.1846, 0.0318, 0.6852], ["Ta", 0.2832, 0.6404, 0.1698], ["Ta", 0.413, 0.9591, 0.8923], ["O", 0.6368, 0.6805, 0.3565], ["O", 0.6024, 0.5435, 0.5821], ["O", 0.9794, 0.4651, 0.1179], ["O", 0.0155, 0.8498, 0.5467], ["O", 0.4951, 0.3331, 0.9999], ["Ta", 0.9938, 0.4655, 0.4897], ["Ta", 0.4627, 0.1997, 0.07], ["O", 0.9589, 0.4024, 0.3429], ["O", 0.313, 0.739, 0.5394], ["O", 0.6, 0.1151, 0.4833], ["O", 0.5354, 0.8998, 0.7727], ["O", 0.6117, 0.129, 0.1019], ["O", 0.5443, 0.4848, 0.3195], ["O", 0.9792, 0.138, 0.4046], ["Ta", 0.3189, 0.015, 0.4157], ["Ta", 0.009, 0.3994, 0.7642], ["O", 0.5414, 0.8932, 0.9754], ["O", 0.3866, 0.022, 0.2624], ["O", 0.6915, 0.9114, 0.2968], ["Ta", 0.0619, 0.5719, 0.0301], ["O", 0.7118, 0.36, 0.4626], ["O", 0.2218, 0.9521, 0.5469], ["O", 0.6151, 0.5191, 0.0715], ["O", 0.324, 0.9353, 0.7492], ["Ta", 0.8411, 0.6336, 0.8497], ["O", 0.7738, 0.195, 0.6565], ["O", 0.4351, 0.2813, 0.2167], ["O", 0.4466, 0.9363, 0.4807], ["O", 0.2441, 0.5587, 0.0414], ["O", 0.165, 0.1419, 0.2372], ["O", 0.5495, 0.3274, 0.6437], ["Zr", 0.4522, 0.8139, 0.6328], ["O", 0.3849, 0.3588, 0.4595], ["O", 0.7671, 0.4903, 0.8734], ["Ta", 0.7728, 0.1738, 0.1151], ["O", 0.8621, 0.5688, 0.4812], ["Ta", 0.2643, 0.3097, 0.5781], ["O", 0.099, 0.5852, 0.5365], ["O", 0.4476, 0.661, 0.7097], ["O", 0.9093, 0.6398, 0.9909], ["O", 0.5431, 0.4772, 0.8362], ["O", 0.6088, 0.8162, 0.5654], ["Ta", 0.8647, 0.3928, 0.2118], ["Ta", 0.9571, 0.9954, 0.4972], ["Zr", 0.6363, 0.9398, 0.4558], ["Ta", 0.0844, 0.82, 0.2489], ["O", 0.9144, 0.795, 0.8197], ["Ta", 0.6743, 0.8825, 0.8744], ["O", 0.2601, 0.1711, 0.6837], ["O", 0.8399, 0.134, 0.9711], ["O", 0.9403, 0.3848, 0.6101], ["O", 0.1268, 0.7437, 0.38], ["O", 0.3019, 0.9373, 0.0063], ["Ta", 0.7833, 0.871, 0.1681], ["O", 0.0834, 0.9637, 0.1475], ["Ta", 0.2564, 0.008, 0.1602], ["O", 0.2498, 0.809, 0.177]]}, "run_times": ["r²SCAN and HSE06 on the channel's crystal in our DFT code (4 atoms): 11 s on 16 vCPUs (Intel Xeon).", "melt, quench and vibrations of the glass with PET-MAD, 6 runs (100 atoms): 765 to 1,054 s each on 4 vCPUs (Intel Xeon).", "r²SCAN relaxation of the glass in our DFT code, 6 runs (100 atoms): 142 to 385 s each on 16 vCPUs (AMD EPYC, Intel Xeon).", "levels of the glass in our DFT code, once with HSE06 and twice with dielectric-dependent PBE0, 6 runs (100 atoms): 244 to 753 s each on 16 vCPUs (AMD EPYC, Intel Xeon).", "melt and quench of the insulator on the channel with PET-MAD, 10 runs (277 atoms): 1,345 to 6,900 s each on 16 vCPUs (AMD EPYC).", "r²SCAN relaxation of the stack in our DFT code, 10 runs (367 atoms): 355 to 1,098 s each on 16 vCPUs (AMD EPYC, Intel Xeon)."]}